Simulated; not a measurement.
{"material": "amorphous SiO₂/largely crystalline HfO₂ with an oxide layer of 75% Pa and 25% B", "family": "dipole layers between amorphous silica and largely crystalline hafnia", "design": {"dopant": "B", "codopant": "Pa", "share": 75}, "added_cations_1e14_per_cm2": {"B": 1.81, "Pa": 5.44}, "method": "Learned potentials made this structure. NEP89 quenched the two films, and PET-MAD relaxed them, and then, with every mass set to 25 u, melted the middle of the stack at 5000 K, held it at 3200 K for 4.5 ps, cooled it to 1400 K in 9 ps and then to 100 K, and relaxed it. r²SCAN at 500 eV (PAW, Γ point, dipole correction) then relaxed it for up to 12 steps, towards 0.12 eV/Å. Atoms tagged 0 stayed where the potentials put them, and those tagged 2 moved as one body. The undoped stacks' and crystalline oxides' values were calculated beforehand in the DFT code, with the same PAW files. A threshold shift is the vacuum step of a blank, which is the same stack with a layer of HfO₂, less this stack's.", "check_against_measurements": "This method missed its check: for six elements, differences between mean shifts were 0.32 V off, where 0.25 was allowed and predicting no change gives 0.44. That supports a large change's direction, and not its size. The other quantities are unchecked. No measured shift was compared for B. No measured shift was compared for Pa.", "limits": "There is no silicon channel, gate metal or fixed charge, and the layer was put at the interface by hand. The potentials have no explicit long-range electrostatics. PET-MAD's energies favour large dipoles more than r²SCAN's do, so it probably exaggerates differences between layers. The slab's free faces can set its gap. The melt's height is fixed by an assumed volume for each oxide, which the added thickness mostly repeats.", "note": "This is one small glass. Its step scatters from glass to glass by 0.6 to 1.2 V, depending on the layer, so only the mean of many is a prediction. A state's shares are as the DFT code divides it among the atoms, and another division would give other shares.", "zero_of_the_shifts": "The blank only adds HfO₂ to HfO₂, which should shift nothing, yet its vacuum step lies 0.26 ± 0.05 V from that of the stack with no layer, for an unknown cause. So the zero of these shifts is unsure by about that much, and those from the blank were mostly more negative than the measured ones. This layer's mean shift is negative from the blank and positive from the stack with no layer, so the calculation doesn't show which way it moves a threshold.", "threshold_shift_of_all_cells_V": {"mean": -0.244, "standard_error": 0.064, "cells": 126, "mean_from_the_stack_with_no_layer": 0.022}, "r2SCAN": {"vacuum_step_hafnia_less_silica_eV": -1.979, "slab_gap_eV": 2.954, "highest_filled_state_shares": {"Si": 0.0, "O": 0.94, "Hf": 0.04, "Pa": 0.02, "B": 0.0}, "lowest_empty_state_shares": {"Si": 0.0, "O": 0.12, "Hf": 0.02, "Pa": 0.86, "B": 0.0}, "threshold_shift_V": 0.046, "largest_force_left_eV_per_angstrom": 0.099, "dopants": {"B": {"effective_coordination_number": 2.99, "oxygen_bond_angstrom": 1.368, "share_of_its_oxygens_on_Si": 0.67, "share_of_its_oxygens_on_Hf": 0.17}, "Pa": {"effective_coordination_number": 5.49, "oxygen_bond_angstrom": 2.195, "share_of_its_oxygens_on_Si": 0.28, "share_of_its_oxygens_on_Hf": 0.48}}, "Si_O_Si_bridges": 40, "oxygens_on_one_Si": 16, "O_O_bonds": 0}, "structure_from_the_learned_potentials": {"cell_angstrom": [10.5, 10.5, 30.0], "elements": "Si O O O O Si Si O O O Si O Si O O Si Si O Si Si O O O O O O O Si O O Si O O O O O O O Si O Si Si O O Si O Si O O O O Si O O O O Si O O O Si O O Si O O Si O O Si Si Si O Hf Hf O O O O O O O O Hf O Hf O O O O O Hf O Hf O Hf O O O O O Hf Hf O O Hf Hf O O O O O Hf Hf O O O O Hf Hf O O O O Hf Hf O O O O Hf Hf O O Hf Hf O Hf Hf O O O Hf O Pa O O O Pa Pa B O O O B O Pa O O Pa O O O O O Pa O O O O", "tags": "00000101101101110010101010110010110000110110010101101101111000011010010022122212111111222121212112212111221211122211112212211211122222211221221111111111111111111111111111", "positions_angstrom": [[2.89, 8.423, 6.026], [7.888, 6.806, 6.374], [8.286, 2.009, 7.353], [9.665, 8.575, 5.878], [4.387, 8.602, 5.451], [8.757, 7.496, 19.345], [6.776, 9.222, 8.908], [3.993, 3.054, 10.122], [0.249, 5.057, 13.028], [8.072, 8.752, 8.044], [2.475, 9.098, 14.115], [0.148, 5.719, 10.52], [1.938, 3.24, 7.093], [7.551, 10.076, 10.049], [6.564, 4.517, 13.007], [9.136, 6.086, 10.109], [1.843, 8.073, 8.567], [3.144, 2.26, 6.614], [8.76, 9.216, 10.853], [1.388, 6.0, 6.568], [8.929, 4.469, 17.198], [4.971, 0.527, 5.861], [3.721, 5.561, 16.112], [1.742, 9.541, 5.669], [5.814, 6.469, 17.484], [8.966, 5.626, 8.563], [8.964, 7.686, 10.352], [8.218, 10.016, 13.707], [0.643, 9.047, 8.026], [0.4, 2.81, 6.789], [0.215, 1.024, 10.412], [2.182, 4.626, 6.33], [4.388, 7.816, 11.273], [10.163, 6.648, 19.584], [7.006, 9.18, 5.616], [5.868, 2.868, 6.305], [1.496, 6.551, 8.1], [10.315, 5.756, 6.271], [2.787, 7.794, 11.494], [6.182, 7.91, 9.74], [8.16, 8.385, 6.45], [10.0, 1.879, 13.26], [8.124, 5.172, 10.966], [10.125, 0.452, 6.398], [8.85, 5.644, 6.939], [1.822, 1.402, 10.378], [0.329, 9.528, 6.488], [2.083, 8.231, 10.107], [4.987, 1.571, 8.365], [10.083, 1.928, 11.607], [5.629, 5.832, 10.833], [9.874, 1.693, 7.37], [10.169, 10.016, 10.711], [6.274, 3.095, 10.952], [2.157, 7.042, 5.591], [8.213, 9.116, 12.364], [6.648, 4.678, 11.407], [1.819, 3.838, 11.307], [2.238, 8.895, 12.525], [5.635, 9.435, 7.781], [4.702, 1.822, 6.772], [6.578, 3.609, 8.667], [3.113, 8.473, 7.643], [1.125, 5.234, 11.703], [6.529, 6.872, 14.899], [1.97, 3.516, 8.678], [2.392, 2.92, 10.127], [10.328, 1.296, 8.855], [8.047, 4.34, 6.475], [5.457, 2.763, 9.526], [7.188, 3.207, 7.197], [5.518, 9.542, 6.168], [3.514, 2.147, 22.721], [0.013, 0.676, 24.114], [1.731, 7.57, 19.38], [7.009, 2.146, 22.726], [5.258, 4.634, 24.491], [5.264, 7.075, 24.542], [3.191, 6.028, 18.696], [5.265, 9.883, 24.488], [2.05, 0.851, 19.963], [9.358, 10.458, 17.0], [5.465, 9.116, 16.42], [3.611, 10.138, 20.477], [0.437, 9.257, 18.877], [0.193, 4.791, 20.385], [0.01, 4.674, 22.534], [0.008, 7.398, 22.729], [0.018, 9.925, 22.53], [8.776, 3.93, 20.602], [1.766, 9.88, 24.485], [1.768, 2.324, 18.487], [3.511, 4.675, 22.536], [3.45, 4.726, 20.413], [0.011, 2.149, 22.728], [5.272, 7.532, 19.2], [5.206, 0.739, 20.397], [3.511, 7.395, 22.732], [8.759, 4.634, 24.49], [1.716, 3.462, 20.859], [7.016, 7.394, 22.723], [1.85, 5.494, 16.951], [0.63, 9.58, 16.866], [7.218, 0.93, 18.587], [1.765, 1.822, 24.538], [3.514, 0.676, 24.113], [6.815, 4.719, 20.45], [8.757, 7.078, 24.549], [6.666, 8.989, 18.824], [1.757, 8.894, 20.967], [6.643, 3.784, 18.622], [3.517, 9.92, 22.531], [7.012, 5.928, 24.118], [8.76, 3.264, 23.016], [5.226, 3.581, 20.99], [4.447, 2.691, 13.854], [1.747, 0.794, 16.999], [1.133, 9.151, 15.006], [7.01, 0.678, 24.117], [8.761, 8.514, 23.014], [3.543, 8.668, 19.021], [1.759, 4.63, 24.49], [8.765, 9.887, 24.482], [5.306, 8.709, 20.948], [4.855, 7.296, 15.749], [1.761, 8.511, 23.014], [10.359, 1.767, 18.935], [8.793, 8.687, 20.527], [3.436, 7.9, 14.569], [5.259, 1.827, 24.544], [5.26, 3.266, 23.016], [5.264, 8.512, 23.015], [1.755, 7.073, 24.544], [7.012, 9.924, 22.533], [0.007, 5.926, 24.12], [6.962, 10.294, 20.387], [8.734, 0.742, 20.723], [1.762, 3.264, 23.014], [3.508, 5.926, 24.121], [0.856, 5.346, 15.298], [8.759, 1.827, 24.543], [7.012, 4.672, 22.535], [0.039, 0.008, 20.384], [1.362, 7.463, 17.322], [4.855, 3.956, 17.227], [2.4, 3.373, 16.645], [3.239, 0.029, 14.302], [4.705, 2.094, 16.373], [6.607, 2.678, 14.104], [8.435, 2.54, 18.021], [10.449, 5.424, 14.303], [7.496, 6.518, 19.724], [3.607, 3.291, 18.92], [9.595, 0.364, 13.704], [5.42, 7.184, 10.614], [0.915, 4.319, 18.496], [2.838, 1.92, 15.033], [7.626, 1.87, 16.224], [8.647, 7.736, 17.697], [7.325, 9.947, 16.808], [1.806, 6.046, 20.776], [5.12, 5.981, 20.441], [8.729, 2.802, 13.711], [6.412, 4.29, 15.788], [8.133, 9.066, 15.018], [7.882, 6.018, 16.21], [6.938, 0.538, 13.808], [0.947, 2.176, 13.963], [2.304, 6.317, 11.91], [9.187, 5.868, 14.592]]}, "structure_after_r2SCAN": {"cell_angstrom": [10.5, 10.5, 30.0], "elements": "Si O O O O Si Si O O O Si O Si O O Si Si O Si Si O O O O O O O Si O O Si O O O O O O O Si O Si Si O O Si O Si O O O O Si O O O O Si O O O Si O O Si O O Si O O Si Si Si O Hf Hf O O O O O O O O Hf O Hf O O O O O Hf O Hf O Hf O O O O O Hf Hf O O Hf Hf O O O O O Hf Hf O O O O Hf Hf O O O O Hf Hf O O O O Hf Hf O O Hf Hf O Hf Hf O O O Hf O Pa O O O Pa Pa B O O O B O Pa O O Pa O O O O O Pa O O O O", "tags": "00000101101101110010101010110010110000110110010101101101111000011010010022122212111111222121212112212111221211122211112212211211122222211221221111111111111111111111111111", "positions_angstrom": [[2.89, 8.423, 6.026], [7.888, 6.806, 6.374], [8.286, 2.009, 7.353], [9.665, 8.575, 5.878], [4.387, 8.602, 5.451], [9.105, 7.862, 19.294], [6.776, 9.222, 8.908], [4.01, 3.05, 10.123], [0.383, 5.02, 13.056], [8.072, 8.752, 8.044], [2.595, 9.336, 14.025], [0.162, 5.763, 10.541], [1.938, 3.24, 7.093], [7.533, 10.066, 10.074], [6.662, 4.474, 13.0], [9.145, 6.098, 10.108], [1.843, 8.073, 8.567], [3.144, 2.26, 6.614], [8.75, 9.237, 10.889], [1.388, 6.0, 6.568], [9.118, 4.869, 17.101], [4.971, 0.527, 5.861], [3.971, 5.893, 16.002], [1.742, 9.541, 5.669], [6.137, 6.788, 17.37], [8.966, 5.626, 8.563], [8.936, 7.692, 10.419], [8.433, 10.009, 13.813], [0.643, 9.047, 8.026], [0.4, 2.81, 6.789], [0.233, 1.032, 10.401], [2.182, 4.626, 6.33], [4.422, 7.805, 11.263], [10.485, 6.997, 19.565], [7.006, 9.18, 5.616], [5.868, 2.868, 6.305], [1.496, 6.551, 8.1], [10.315, 5.756, 6.271], [2.828, 7.845, 11.483], [6.196, 7.887, 9.719], [8.16, 8.385, 6.45], [10.116, 1.932, 13.238], [8.16, 5.148, 10.959], [10.125, 0.452, 6.398], [8.85, 5.644, 6.939], [1.843, 1.408, 10.375], [0.329, 9.528, 6.488], [2.098, 8.236, 10.102], [4.987, 1.571, 8.365], [10.151, 1.985, 11.589], [5.666, 5.815, 10.852], [9.874, 1.693, 7.37], [10.158, 10.039, 10.728], [6.3, 3.083, 10.932], [2.157, 7.042, 5.591], [8.219, 9.217, 12.425], [6.686, 4.647, 11.393], [1.875, 3.893, 11.275], [2.319, 9.016, 12.468], [5.635, 9.435, 7.781], [4.702, 1.822, 6.772], [6.578, 3.609, 8.667], [3.113, 8.473, 7.643], [1.174, 5.277, 11.687], [6.66, 7.115, 14.758], [1.97, 3.516, 8.678], [2.411, 2.925, 10.114], [10.328, 1.296, 8.855], [8.047, 4.34, 6.475], [5.467, 2.758, 9.519], [7.188, 3.207, 7.197], [5.518, 9.542, 6.168], [3.866, 2.501, 22.645], [0.365, 1.03, 24.038], [2.093, 7.902, 19.3], [7.362, 2.5, 22.65], [5.611, 4.988, 24.415], [5.617, 7.429, 24.466], [3.458, 6.171, 18.547], [5.618, 10.237, 24.411], [2.42, 1.166, 19.872], [9.64, 10.828, 16.849], [5.778, 9.37, 16.448], [3.98, 10.456, 20.398], [0.772, 9.583, 18.804], [0.533, 5.141, 20.305], [0.363, 5.028, 22.458], [0.36, 7.752, 22.653], [0.371, 10.279, 22.454], [9.101, 4.298, 20.42], [2.118, 10.234, 24.409], [2.09, 2.63, 18.421], [3.863, 5.029, 22.46], [3.79, 5.03, 20.329], [0.364, 2.503, 22.652], [5.731, 7.936, 19.1], [5.558, 1.076, 20.309], [3.864, 7.749, 22.655], [9.112, 4.988, 24.414], [2.055, 3.805, 20.772], [7.368, 7.748, 22.647], [2.089, 5.783, 16.868], [0.88, 9.9, 16.803], [7.696, 1.348, 18.589], [2.118, 2.176, 24.462], [3.866, 1.03, 24.036], [7.123, 5.105, 20.372], [9.11, 7.432, 24.473], [7.076, 9.432, 18.734], [2.117, 9.231, 20.881], [6.932, 4.152, 18.58], [3.87, 10.274, 22.455], [7.364, 6.282, 24.042], [9.112, 3.618, 22.94], [5.567, 3.947, 20.918], [4.618, 2.722, 13.739], [2.063, 1.088, 16.892], [1.291, 9.325, 14.964], [7.363, 1.032, 24.041], [9.113, 8.868, 22.938], [3.919, 8.937, 18.949], [2.111, 4.984, 24.414], [9.118, 10.241, 24.406], [5.687, 9.054, 20.86], [5.061, 7.635, 15.67], [2.113, 8.865, 22.938], [10.692, 2.061, 18.887], [9.144, 9.065, 20.458], [3.673, 8.252, 14.495], [5.612, 2.181, 24.468], [5.613, 3.62, 22.94], [5.617, 8.866, 22.939], [2.108, 7.426, 24.468], [7.364, 10.278, 22.457], [0.359, 6.28, 24.043], [7.359, 10.695, 20.34], [9.116, 1.113, 20.761], [2.115, 3.618, 22.938], [3.861, 6.28, 24.045], [1.014, 5.636, 15.256], [9.112, 2.181, 24.467], [7.365, 5.026, 22.459], [0.39, 0.354, 20.321], [1.682, 7.757, 17.269], [5.113, 4.359, 17.192], [2.722, 3.677, 16.58], [3.285, 0.306, 14.186], [5.059, 2.533, 16.186], [6.773, 2.848, 14.326], [8.787, 2.995, 18.029], [10.605, 5.583, 14.257], [7.796, 6.945, 19.679], [3.936, 3.553, 18.856], [9.779, 0.388, 13.646], [5.45, 7.164, 10.603], [1.134, 4.589, 18.4], [3.022, 2.202, 14.923], [7.845, 2.22, 16.275], [8.994, 8.082, 17.657], [7.604, 10.358, 16.713], [2.162, 6.385, 20.675], [5.432, 6.332, 20.262], [8.821, 2.814, 13.7], [6.667, 4.61, 15.77], [8.505, 9.028, 15.128], [8.134, 6.496, 16.081], [7.218, 0.525, 14.3], [1.041, 2.287, 13.966], [2.307, 6.396, 11.955], [9.347, 6.091, 14.472]]}, "run_times": ["melt and quench of 2 cells with the learned potential PET-MAD, 64 runs (170 atoms): 2,174 to 5,826 s each on 4 vCPUs (AMD EPYC, Intel Xeon).", "r²SCAN relaxation, 128 runs (170 atoms): 224 to 2,794 s each on 16 vCPUs (AMD EPYC, Intel Xeon).", "HSE06 single point, 4 runs (170 atoms): 547 to 1,471 s each on 16 vCPUs (AMD EPYC, Intel Xeon)."]}